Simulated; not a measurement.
{"subject": "A step of wet etching: the Si–C bond of Si(OSiH₃)₃–CH₃, attacked in water by HO₂⁻, as an oxidant, with 3 further water molecules", "context": "The cluster is a free molecule that stands for one site of a low-k organosilicate, with no lattice to hold it. The etchant is met in the SC-1 clean. Clusters and etchants are crossed systematically, so this needn't be a workable etch, and one step's rate isn't a film's etch rate.", "cluster_smiles": "[SiH3]O[Si:1](O[SiH3])(O[SiH3])[CH3:2]", "etchant_smiles": "[O-:3][OH:4]", "numbered_atoms": "1 is the centre, 2 leaves it, and 3 or an atom like it attacks, and parts from 4. Protons on N, O, S and halogens are free to move, so the names are of the starting forms.", "total_charge": -1, "method": {"search": "A learned potential (OrbMol-v2), with a correction for the solvent that we fitted to DFT, searched at random for the complexes, intermediates and saddles, with protons passing directly or by way of the other molecules. It kept only paths on which the named etchant breaks the named bond, though a water may bind the centre too, and which leave the cluster's other bonds whole. So an attack by another of the molecules, on another bond or on a capping group may be faster. Most of that search ran on a quicker network that we taught to copy the potential, which then refined the lowest. All structures are closed shells, so no path by way of radicals, or of the solid's own electrons and holes, was searched.", "structures_and_vibrations": "B3LYP-D4 in PySCF, in a C-PCM continuum of water with SMD's radii (but at least 2 Å for metals), then converged the lowest candidates, followed each saddle downhill to both its ends by relaxations in short steps, and gave the vibrations, by differences of its forces. Its basis is def2-SVP on H to F, and def2-TZVP on heavier atoms without the main groups' f functions, with diffuse functions on N, chalcogens and halogens. Every structure, vibration and energy here is from DFT or beyond. ", "energies": "Final energies are single points by PySCF, in the def2-TZVPD basis with density fitting, in SMD's continuum of water at 25 °C, with SMD18's radii for Br and I and at least 2 Å for each metal. Elements past Kr have def2's scalar-relativistic core potentials, and there is no other relativity, no spin–orbit coupling and no counterpoise correction. The second continuum is C-PCM, with 1.2 times the van der Waals radii (1.32 Å for H, and at least 2.4 Å for metals) and no surface tensions. The values in a vacuum are on the same structures. There most ions with two or more negative charges don't bind their last electrons, which only the basis holds in. CCSD(T) is a composite estimate of its basis limit in a vacuum, with ωB97M-V's solvation energy added: Hartree–Fock in quadruple zeta, MP2's correlation extrapolated from triple and quadruple zeta (both by PySCF), and Psi4's DLPNO-CCSD(T) less its local MP2 in triple zeta, with its normal cut-offs, but for a tight one on pairs and looser ones on triples. The bases are jun-cc-pV(n+d)Z for H, B to F and Al to Cl, cc-pwCVnZ for the d block, and aug-cc-pwCVnZ less its highest diffuse shell for the heavier p block, with core potentials from Cu on. The d block's outer cores and the heavier p block's d shells are correlated, and other cores are frozen. On 14 small reactions of ours, the local approximation was 0.014 eV (0.6% of their mean size) from canonical CCSD(T) on average, and at most 0.04 eV (3%), and bound every complex a little too weakly.", "charges_and_bond_orders": "Charges, Wiberg's bond orders (both in intrinsic atomic orbitals) and frontier levels are ωB97M-V's in SMD. Atoms are numbered by their lines in that point's own structure, and angles are in degrees.", "free_energies": "A free energy adds to each method's energy the zero-point and thermal terms of a rigid rotor and harmonic oscillator, with Grimme's free-rotor entropy for soft modes, at 1 mol/L. Each state is the lowest arrangement that was found for it, with no symmetry number or entropy of conformers, so values are for one bond. Changes of conformer and of hydrogen bonds, the moves of protons away from an intermediate's centre or within the reactants' and products' complexes, and a metal's uptake of water are all taken to be fast.", "barriers_and_rates": "The barrier is the largest rise in free energy along the path, from the separate reactants, their complex, or any intermediate that is reached before that rise's top. B3LYP-D4, with estimated thermal terms, judges which minima off the path are so reached. But where such a minimum seemed deep enough to raise the barrier, and its way in lay within about 30 kJ/mol of that top, ωB97M-V at 25 °C settles it for all methods. Every method's barrier is along the path that is lowest by ωB97M-V, which needn't be its own lowest. Rates are Eyring's, with no tunnelling or recrossing. The continuum is that of pure water at 25 °C at every temperature, which is a rough stand-in for a hot or concentrated bath, and its own entropy is counted in the energy. Bringing molecules together costs a gas's entropy here, so a barrier from the separate reactants probably grows too fast with temperature, by roughly 15 kJ/mol in 100 K, and these rates give no reliable activation energy."}, "known_errors": "These calculations missed their check against measurements, in every method. On 31 measured rates of molecules in water, ωB97M-V's barriers are 13 kJ/mol (17%) off on average, which is over a hundredfold in rate. It orders 49 of 53 clearly different pairs of molecules' rates rightly, but its differences are about as far off as the measured ones are large. Against 19 etch rates of Si, Ge and their compounds, each taken as one site's barrier, it's 27 kJ/mol (30%) off, and orders only 16 of 21 clear pairs rightly, so it doesn't predict selectivities. Its 22 activation energies are 30 kJ/mol (51%) too low on average. No molecule tested an oxidation, fluoride's attack on Si, or any bond of Si or Ge but Si–O, and nothing tested HfO₂, ZrO₂, a low-k film or any III–V compound but AlN. In our oxidations by peroxides, ωB97M-V is on average 14 kJ/mol (about 12% of the barrier) above CCSD(T) at 100 highest saddles whose O–O is over 1.7 Å, by up to 49, but on average level with it at 292 shorter ones. So a barrier with a long O–O is probably too high, and its choice between two mechanisms with unlike O–O lengths is unreliable. The products' complex is the lowest oxidised form that was found, which may lie further steps beyond the last saddle. In our own tests, three new searches in place of the one, with an earlier and less thorough way of following them up, moved 102 barriers by 4 kJ/mol (6%) on average, 13 of them by over 10, and by at most 26. Converging and vibrating the structures again in a triple-zeta basis on every atom moved 21 smaller cases' barriers by 1.2 kJ/mol (1.4%) on average, and by at most 4. The forces leave out the grid's response. Adding it, on a finer grid, moved 34 structures' free energies by 0.3 kJ/mol on average (0.4% of a typical barrier), and by at most 3.", "separate_reactants": {"about": "The zero of every level is the cluster alone at 1 mol/L, and the etchant together with its waters at 1 mol/L, each in the continuum. The etchant's waters are arranged as in a further search, for forms with fewer hydrogen bonds, whose softer vibrations lower the free energy. ", "cluster": {"centre": "Si2", "centre's_charge": 1.84, "centre's_neighbours": [{"atoms": "Si2–C1", "group": "CH₃, which leaves", "length_ang": 1.834, "bond_order": 0.82, "charge": -0.93}, {"atoms": "Si2–O3", "group": "O(Si)", "length_ang": 1.637, "bond_order": 0.72, "charge": -1.01, "hydrogen_bonds_accepted": 0, "angle_from_the_leaving_atom": 111}, {"atoms": "Si2–O5", "group": "O(Si)", "length_ang": 1.637, "bond_order": 0.72, "charge": -1.01, "hydrogen_bonds_accepted": 0, "angle_from_the_leaving_atom": 111}, {"atoms": "Si2–O7", "group": "O(Si)", "length_ang": 1.637, "bond_order": 0.72, "charge": -1.01, "hydrogen_bonds_accepted": 0, "angle_from_the_leaving_atom": 111}], "highest_filled_eV": -10.901, "lowest_empty_eV": 0.839}, "etchant_with_its_waters": {"molecules": "HO₂⁻ + 3 H₂O", "highest_filled_eV": -8.871, "imaginary_modes_counted_as_real_per_cm": ["54i"]}}, "mechanism": "oxidation in several steps", "lowest_path_found": [{"point": "the reactants' complex", "molecules": "Si₄CH₁₂O₃ + HO₂⁻ + 3 H₂O", "free_energy_at_25_C_kJ_per_mol": {"ωB97M-V": 41.6, "PBE0-D3(BJ)": 43.2, "r²SCAN-D4": 38.1, "LC-ωPBE-D3(BJ)": 45.6, "ωB97M-V in C-PCM": 46.3}, "energy_without_thermal_terms_by_ωB97M-V_kJ_per_mol": -31.2, "centre": "Si3", "centre's_charge": 1.83, "centre's_neighbours": [{"atoms": "Si3–C8", "group": "CH₃, which leaves", "length_ang": 1.837, "bond_order": 0.81, "charge": -0.94}, {"atoms": "Si3–O2", "group": "O(Si)", "length_ang": 1.638, "bond_order": 0.72, "charge": -1.0, "hydrogen_bonds_accepted": 1, "angle_from_the_leaving_atom": 112}, {"atoms": "Si3–O4", "group": "O(Si)", "length_ang": 1.642, "bond_order": 0.71, "charge": -1.0, "hydrogen_bonds_accepted": 1, "angle_from_the_leaving_atom": 112}, {"atoms": "Si3–O6", "group": "O(Si)", "length_ang": 1.634, "bond_order": 0.73, "charge": -1.0, "hydrogen_bonds_accepted": 1, "angle_from_the_leaving_atom": 112}]}, {"point": "saddle 1", "what": "Between the two ends of its descents, Si3–O9 forms.", "unstable_mode_per_cm": "68i", "that_mode_mostly_changes": ["Si3–O9"], "free_energy_at_25_C_kJ_per_mol": {"ωB97M-V": 59.3, "PBE0-D3(BJ)": 66.5, "r²SCAN-D4": 57.9, "LC-ωPBE-D3(BJ)": 66.8, "ωB97M-V in C-PCM": 60.3}, "energy_without_thermal_terms_by_ωB97M-V_kJ_per_mol": -16.7, "centre": "Si3", "centre's_charge": 1.79, "centre's_neighbours": [{"atoms": "Si3–C8", "group": "CH₃, which leaves", "length_ang": 1.841, "bond_order": 0.83, "charge": -0.91}, {"atoms": "Si3–O2", "group": "O(Si)", "length_ang": 1.672, "bond_order": 0.66, "charge": -1.02, "hydrogen_bonds_accepted": 0, "angle_from_the_leaving_atom": 105}, {"atoms": "Si3–O4", "group": "O(Si)", "length_ang": 1.637, "bond_order": 0.73, "charge": -1.0, "hydrogen_bonds_accepted": 0, "angle_from_the_leaving_atom": 116}, {"atoms": "Si3–O6", "group": "O(Si)", "length_ang": 1.666, "bond_order": 0.68, "charge": -0.99, "hydrogen_bonds_accepted": 2, "angle_from_the_leaving_atom": 118}, {"atoms": "Si3–O9", "group": "O(O)", "length_ang": 2.65, "bond_order": 0.11, "charge": -0.54, "hydrogen_bonds_accepted": 2, "angle_from_the_leaving_atom": 76}]}, {"point": "intermediate 1", "what": "an adduct", "molecules": "Si₄CH₁₃O₅⁻ + 3 H₂O", "free_energy_at_25_C_kJ_per_mol": {"ωB97M-V": 32.6, "PBE0-D3(BJ)": 43.4, "r²SCAN-D4": 32.9, "LC-ωPBE-D3(BJ)": 41.6, "ωB97M-V in C-PCM": 29.8}, "energy_without_thermal_terms_by_ωB97M-V_kJ_per_mol": -57.1, "centre": "Si3", "centre's_charge": 1.74, "centre's_neighbours": [{"atoms": "Si3–C8", "group": "CH₃, which leaves", "length_ang": 1.878, "bond_order": 0.77, "charge": -0.9}, {"atoms": "Si3–O2", "group": "O(Si)", "length_ang": 1.791, "bond_order": 0.5, "charge": -1.0, "hydrogen_bonds_accepted": 1, "angle_from_the_leaving_atom": 93}, {"atoms": "Si3–O4", "group": "O(Si)", "length_ang": 1.676, "bond_order": 0.66, "charge": -1.0, "hydrogen_bonds_accepted": 0, "angle_from_the_leaving_atom": 118}, {"atoms": "Si3–O6", "group": "O(Si)", "length_ang": 1.691, "bond_order": 0.66, "charge": -1.0, "hydrogen_bonds_accepted": 0, "angle_from_the_leaving_atom": 128}, {"atoms": "Si3–O9", "group": "O(O)", "length_ang": 1.862, "bond_order": 0.47, "charge": -0.54, "hydrogen_bonds_accepted": 1, "angle_from_the_leaving_atom": 86}]}, {"point": "saddle 2", "what": "Between the two ends of its descents, C8–O9 forms, Si3–C8 breaks and O9–O10 breaks.", "unstable_mode_per_cm": "554i", "that_mode_mostly_changes": ["O9–O10", "C8–O9"], "free_energy_at_25_C_kJ_per_mol": {"ωB97M-V": 134.1, "PBE0-D3(BJ)": 115.9, "r²SCAN-D4": 72.0, "LC-ωPBE-D3(BJ)": 163.2, "ωB97M-V in C-PCM": 129.3}, "energy_without_thermal_terms_by_ωB97M-V_kJ_per_mol": 58.7, "centre": "Si3", "centre's_charge": 1.8, "centre's_neighbours": [{"atoms": "Si3–C8", "group": "CH₃, which leaves", "length_ang": 2.092, "bond_order": 0.44, "charge": -0.74}, {"atoms": "Si3–O2", "group": "O(Si)", "length_ang": 1.662, "bond_order": 0.67, "charge": -1.02, "hydrogen_bonds_accepted": 0, "angle_from_the_leaving_atom": 92}, {"atoms": "Si3–O4", "group": "O(Si)", "length_ang": 1.719, "bond_order": 0.59, "charge": -1.0, "hydrogen_bonds_accepted": 1, "angle_from_the_leaving_atom": 166}, {"atoms": "Si3–O6", "group": "O(Si)", "length_ang": 1.681, "bond_order": 0.62, "charge": -1.0, "hydrogen_bonds_accepted": 1, "angle_from_the_leaving_atom": 91}, {"atoms": "Si3–O9", "group": "O(O)", "length_ang": 1.662, "bond_order": 0.71, "charge": -0.56, "hydrogen_bonds_accepted": 0, "angle_from_the_leaving_atom": 70}], "other_changing_bonds": [{"atoms": "C8–O9", "length_ang": 2.177, "bond_order": 0.3}, {"atoms": "O9–O10", "length_ang": 1.792, "bond_order": 0.61}], "other_imaginary_modes_counted_as_real_per_cm": ["6i"]}, {"point": "the products' complex", "molecules": "Si₄H₉O₄⁻ + CH₄O + 3 H₂O", "free_energy_at_25_C_kJ_per_mol": {"ωB97M-V": -322.2, "PBE0-D3(BJ)": -318.6, "r²SCAN-D4": -322.3, "LC-ωPBE-D3(BJ)": -317.3, "ωB97M-V in C-PCM": -325.4}, "energy_without_thermal_terms_by_ωB97M-V_kJ_per_mol": -408.8, "centre": "Si3", "centre's_charge": 1.87, "centre's_neighbours": [{"atoms": "Si3–C8", "group": "CH₃(O), which leaves", "length_ang": 3.902, "bond_order": 0, "charge": -0.21}, {"atoms": "Si3–O2", "group": "O(Si)", "length_ang": 1.644, "bond_order": 0.69, "charge": -1.02, "hydrogen_bonds_accepted": 0}, {"atoms": "Si3–O4", "group": "O(Si)", "length_ang": 1.644, "bond_order": 0.68, "charge": -1.02, "hydrogen_bonds_accepted": 0}, {"atoms": "Si3–O6", "group": "O(Si)", "length_ang": 1.664, "bond_order": 0.64, "charge": -1.01, "hydrogen_bonds_accepted": 1}, {"atoms": "Si3–O10", "group": "O", "length_ang": 1.575, "bond_order": 1.0, "charge": -1.07, "hydrogen_bonds_accepted": 2}]}], "barrier": {"at_25_C_kJ_per_mol": {"ωB97M-V": 134.1, "PBE0-D3(BJ)": 115.9, "r²SCAN-D4": 72.0, "LC-ωPBE-D3(BJ)": 163.2, "ωB97M-V in C-PCM": 129.3}, "range_over_the_methods_kJ_per_mol": 91.2, "that_range_as_percent_of_ωB97M-V's_barrier": 68, "by_ωB97M-V_it_runs": "from the separate reactants to saddle 2", "its_parts_by_ωB97M-V_kJ_per_mol": {"energy_in_a_vacuum": -0.9, "the_continuum": 59.6, "zero_point_energy": 11.4, "thermal_enthalpy": -4.7, "minus_T_times_entropy": 68.7}, "the_same_rise_by_the_structures'_B3LYP-D4_kJ_per_mol": 116.3}, "rates": [{"celsius": 25, "barrier_by_ωB97M-V_kJ_per_mol": 134.1, "log10_of_the_rate_per_second_with_1_mol_per_L_of_etchant": {"ωB97M-V": -10.7, "PBE0-D3(BJ)": -7.5, "r²SCAN-D4": 0.2, "LC-ωPBE-D3(BJ)": -15.8, "ωB97M-V in C-PCM": -9.9}, "log10_of_the_dilute_rate_constant_from_the_separate_reactants_by_ωB97M-V_L_per_mol_s": -10.7}, {"celsius": 80, "barrier_by_ωB97M-V_kJ_per_mol": 146.0, "log10_of_the_rate_per_second_with_1_mol_per_L_of_etchant": {"ωB97M-V": -8.7, "PBE0-D3(BJ)": -6.0, "r²SCAN-D4": 0.5, "LC-ωPBE-D3(BJ)": -13.0, "ωB97M-V in C-PCM": -8.0}}], "net_reaction": {"about": "That bond's reaction with the neutral reagent, between separate molecules in the continuum with no explicit water, each at 1 mol/L but for water, which is pure. The path's own products may differ from these, as by taking up water. Against eight measured equilibria, ωB97M-V's net reactions are 28 kJ/mol (109%) too favourable for the four in which HF replaces a borate's OH, and 6 (47%) off on average for the rest.", "smiles": "C[Si](O[SiH3])(O[SiH3])O[SiH3] + OO >> CO[Si](O[SiH3])(O[SiH3])O[SiH3] + O", "free_energy_at_25_C_kJ_per_mol": {"ωB97M-V": -322.6, "PBE0-D3(BJ)": -315.7, "r²SCAN-D4": -318.9, "LC-ωPBE-D3(BJ)": -321.5, "CCSD(T)": -332.7, "ωB97M-V in C-PCM": -323.7}, "energy_without_thermal_terms_by_ωB97M-V_kJ_per_mol": -341.7}, "other_saddles_or_held_points": {"about": "These are the structures' own B3LYP-D4 energies, with no thermal terms, above the reactants' complex. None is on the paths above.", "list": [{"between": ["intermediate 1", "a side reaction's product"], "is_a_saddle": true, "energy_kJ_per_mol": 15.7, "changing_bonds_ang": ["Si–O 2.45", "Si–O 2.86"]}]}, "starts_in_the_search": 7433, "series": ["Si–CH₃, with OH or OSiH₃ on the centre, in which what changes is the number of OSiH₃ groups on the centre", "Si(OSiH₃)₃–CH₃ with each etchant"], "structures_ang": {"the separate cluster": ["C -0.436 2.514 -1.015", "Si -0.142 0.832 -0.345", "O -1.552 0.116 0.077", "Si -2.288 -0.923 1.121", "O 0.814 0.897 0.982", "Si 1.932 0.108 1.898", "O 0.594 -0.116 -1.459", "Si 0.783 -1.652 -2.021", "H 0.515 2.979 -1.320", "H -0.908 3.155 -0.255", "H -1.099 2.469 -1.893", "H -1.984 -0.538 2.520", "H -1.806 -2.304 0.877", "H -3.748 -0.852 0.884", "H 2.375 1.025 2.972", "H 1.325 -1.108 2.493", "H 3.090 -0.284 1.059", "H -0.543 -2.267 -2.273", "H 1.557 -1.586 -3.281", "H 1.519 -2.465 -1.022"], "the reactants' complex": ["Si -0.838 1.556 -2.636", "O 0.052 1.252 -1.273", "Si -0.012 1.407 0.356", "O -1.263 0.474 0.866", "Si -2.263 0.280 2.176", "O 1.353 0.743 0.960", "Si 3.004 0.768 0.866", "C -0.214 3.157 0.876", "O -1.439 -1.928 -0.777", "O -0.190 -2.596 -0.407", "O 1.608 -1.286 -1.808", "O 0.482 -1.979 2.075", "O -0.380 -4.948 -1.550", "H -0.271 0.741 -3.731", "H -0.746 2.996 -2.972", "H -2.255 1.190 -2.401", "H -1.487 0.415 3.430", "H -3.319 1.318 2.133", "H -2.871 -1.064 2.080", "H 3.427 1.217 -0.481", "H 3.502 -0.598 1.135", "H 3.529 1.704 1.888", "H -0.276 3.233 1.974", "H -1.134 3.586 0.447", "H 0.642 3.762 0.536", "H -1.399 -1.097 -0.264", "H 0.926 -1.803 -1.271", "H 1.296 -0.370 -1.748", "H 0.195 -2.229 1.144", "H 0.783 -1.062 1.975", "H -0.310 -4.035 -1.122", "H -0.131 -4.806 -2.475"], "saddle 1": ["Si 3.313 1.954 0.613", "O 1.682 1.790 0.527", "Si 0.586 0.690 -0.092", "O 1.552 -0.534 -0.589", "Si 2.020 -2.075 -0.262", "O -0.242 0.287 1.296", "Si 0.219 0.424 2.891", "C -0.323 1.603 -1.407", "O -1.258 -1.032 -0.905", "O -1.463 -1.999 0.170", "O -3.052 1.184 1.202", "O -0.788 -2.359 -3.096", "O -3.583 -0.017 -1.224", "H 3.935 0.752 1.222", "H 3.892 2.156 -0.740", "H 3.609 3.137 1.454", "H 1.400 -3.023 -1.213", "H 1.648 -2.441 1.126", "H 3.494 -2.141 -0.405", "H 1.615 -0.038 3.066", "H -0.701 -0.438 3.665", "H 0.093 1.829 3.342", "H -1.185 2.132 -0.972", "H -0.692 0.935 -2.196", "H 0.345 2.355 -1.854", "H -1.168 -1.472 0.936", "H -2.123 0.896 1.232", "H -3.373 0.791 0.355", "H -1.613 -2.282 -3.597", "H -0.968 -1.862 -2.228", "H -4.217 -0.749 -1.195", "H -2.653 -0.454 -1.122"], "intermediate 1": ["Si 2.852 -0.008 1.085", "O 1.257 0.282 0.866", "Si 0.141 -0.400 -0.357", "O 1.412 -0.990 -1.277", "Si 1.667 -2.258 -2.280", "O -0.334 1.166 -0.786", "Si 0.348 2.641 -0.524", "C -0.656 -1.561 0.885", "O -1.152 -1.000 -1.554", "O -1.203 -0.250 -2.801", "O -0.242 1.200 2.954", "O -2.778 1.581 1.722", "O -3.467 -0.216 -0.367", "H 3.254 0.651 2.356", "H 3.151 -1.459 1.207", "H 3.695 0.552 -0.003", "H 1.204 -1.975 -3.661", "H 3.129 -2.512 -2.318", "H 0.985 -3.482 -1.787", "H -0.379 3.593 -1.402", "H 0.203 3.099 0.876", "H 1.782 2.663 -0.903", "H -1.240 -0.983 1.618", "H -1.321 -2.310 0.433", "H 0.137 -2.083 1.442", "H -1.057 0.661 -2.466", "H 0.349 0.867 2.234", "H -0.315 0.459 3.573", "H -1.893 1.379 2.094", "H -2.931 0.926 1.006", "H -2.650 -0.533 -0.835", "H -3.949 0.300 -1.029"], "saddle 2": ["Si 1.846 -2.744 -0.116", "O 1.516 -1.355 0.703", "Si 0.454 -0.099 0.458", "O -0.263 -0.710 -0.980", "Si -1.729 -1.357 -1.328", "O -0.932 -0.259 1.396", "Si -1.457 -1.193 2.646", "C 1.371 1.070 1.930", "O 0.963 1.344 -0.190", "O 0.683 1.608 -1.941", "O 3.313 1.020 -2.313", "O -2.513 2.137 0.956", "O -1.460 3.135 -1.416", "H 0.636 -3.592 -0.254", "H 2.391 -2.455 -1.464", "H 2.862 -3.484 0.670", "H -1.654 -1.930 -2.694", "H -2.796 -0.325 -1.301", "H -2.095 -2.438 -0.378", "H -1.106 -2.615 2.412", "H -2.928 -1.044 2.731", "H -0.839 -0.749 3.920", "H 2.421 1.330 1.760", "H 0.782 1.942 2.234", "H 1.309 0.285 2.703", "H 0.273 0.730 -2.075", "H 3.499 1.084 -3.260", "H 2.353 1.256 -2.227", "H -2.009 1.320 1.123", "H -2.149 2.480 0.106", "H -2.077 3.025 -2.155", "H -0.666 2.580 -1.657"], "the products' complex": ["Si -3.338 -0.262 -2.195", "O -2.079 -0.879 -1.337", "Si -0.973 -0.484 -0.187", "O -1.823 -0.095 1.166", "Si -2.037 -0.338 2.774", "O -0.312 0.958 -0.689", "Si -0.362 2.541 -0.220", "C 1.876 -0.199 2.463", "O 2.283 -0.899 1.295", "O 0.111 -1.608 0.015", "O 1.466 -2.346 -2.129", "O 3.483 0.792 -0.528", "O 1.671 0.370 -2.691", "H -4.502 -0.024 -1.306", "H -2.948 1.020 -2.833", "H -3.708 -1.245 -3.240", "H -3.493 -0.371 3.055", "H -1.425 -1.622 3.196", "H -1.419 0.773 3.536", "H -1.751 3.057 -0.297", "H 0.506 3.300 -1.148", "H 0.136 2.688 1.168", "H 2.775 0.141 2.999", "H 1.266 0.688 2.216", "H 1.293 -0.848 3.141", "H 1.456 -1.193 0.802", "H 0.952 -2.118 -1.294", "H 2.308 -2.709 -1.818", "H 2.920 0.692 -1.325", "H 3.069 0.187 0.133", "H 1.665 -0.614 -2.607", "H 0.931 0.648 -2.117"]}, "run_times": ["search by a learned potential (OrbMol-v2) plus a model of solvation (32 atoms): 1,024 s on 32 vCPUs (AMD EPYC).", "convergence of saddles, with the descents to their ends, by B3LYP-D4 in C-PCM water, in PySCF, 2 runs (32 atoms): 1,398 to 2,060 s each on 16 vCPUs (Intel Xeon).", "relaxation of the lowest candidates by B3LYP-D4 in C-PCM water, in PySCF, 3 runs (32 atoms): 577 to 812 s each on 16 vCPUs (AMD EPYC, Intel Xeon).", "vibrations by B3LYP-D4 in C-PCM water, in PySCF, 5 runs (32 atoms): 938 to 1,062 s each on 32 vCPUs (AMD EPYC, Intel Xeon).", "search by a learned potential (OrbMol-v2) plus a model of solvation, 3 runs (12 to 21 atoms): 274 to 353 s each on 16 vCPUs (AMD EPYC).", "relaxation of the lowest candidates by B3LYP-D4 in C-PCM water, in PySCF, 2 runs (20 to 21 atoms): 205 to 227 s each on 8 vCPUs (AMD EPYC).", "vibrations by B3LYP-D4 in C-PCM water, in PySCF, 2 runs (20 to 21 atoms): 328 to 472 s each on 16 vCPUs (AMD EPYC).", "relaxation of the lowest candidates by B3LYP-D4 in C-PCM water, in PySCF, 3 runs (3 to 12 atoms): 17 to 139 s each on 4 vCPUs (AMD EPYC).", "vibrations by B3LYP-D4 in C-PCM water, in PySCF, 3 runs (3 to 12 atoms): 7 to 170 s each on 4 vCPUs (AMD EPYC).", "search by a learned potential (OrbMol-v2) plus a model of solvation, 2 runs (3 to 4 atoms): 10 to 60 s each on 4 vCPUs (AMD EPYC).", "def2-TZVPD single points in PySCF, in four functionals in SMD water, and in ωB97M-V also in C-PCM and a vacuum, 5 runs (32 atoms): 634 to 1,389 s each on 8 vCPUs (AMD EPYC, Intel Xeon).", "def2-TZVPD single points in PySCF, in four functionals in SMD water, and in ωB97M-V also in C-PCM and a vacuum, 5 runs (3 to 21 atoms): 18 to 458 s each on 4 vCPUs (AMD EPYC, Intel Xeon)."]}